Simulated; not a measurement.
{"formula": "CaZnAsBr", "space_group": "R-3m", "property": "effective masses", "method": {"name": "r²SCAN+rVV10 without spin–orbit coupling or phonons, as the bare bands' conductivity masses, averaged over each edge's carriers at 300 K", "program": "The DFT code and BoltzTraP2 26.3.1", "known_error": "In our tests against HSE06 with spin–orbit coupling, r²SCAN's mean masses were 8% off for the electrons of 12 semiconductors and 13% off for the holes of nine, which were mostly too light."}, "notes": ["A carrier's mass is the harmonic mean over directions.", "The distance to the next band is the least at one k-point, among the states within 0.1 eV of the edge.", "Spin–orbit coupling splits a degenerate valence top, and can make the holes' density-of-states mass lighter.", "Values are capped at 50 mₑ. A heavier mass is only rough, and the interpolation's noise can make it far too light.", "Coordinates of k are in the reciprocal axes of the conventional cell.", "The remaining notes are on the crystal's structure and ground state.", "The gap in r²SCAN+rVV10 is typically 20 to 30% too narrow, by our tests."], "structure": {"cell": {"a": 4.148, "c": 39.836}, "sites": [["Ca", "6c", 0, 0, 0.0875], ["Zn", "6c", 0, 0, 0.3106], ["As", "6c", 0, 0, 0.3754], ["Br", "6c", 0, 0, 0.206]], "relaxed_in": "r²SCAN+rVV10", "starting_structure": "a calculated one from the Alexandria database"}, "values": {"electron_mass_mₑ": 0.17, "electron_masses_by_direction_mₑ": {"in the ab plane": 0.11, "along c": "over 50"}, "electron_density_of_states_mass_mₑ": 0.5, "effective_density_of_conduction_states_at_300_K_per_cm3": 8.9e+18, "conduction_bottom_at": "zone-boundary point k = (0, 0, 1.5)", "distance_to_the_next_conduction_band_eV": 1.03, "hole_mass_mₑ": 0.73, "hole_masses_by_direction_mₑ": {"in the ab plane": 0.48, "along c": "over 50"}, "hole_density_of_states_mass_mₑ": 1.9, "effective_density_of_valence_states_at_300_K_per_cm3": 6.7e+19, "valence_top_at": "Γ", "distance_to_the_next_valence_band_eV": 0.0}, "ground_state": {"method": "r²SCAN+rVV10", "program": "dft", "energy_above_hull_meV_per_atom": 6, "magnetic_order": "none"}, "notes_on_the_results": {"notes": ["The conduction band comes within 0.02 eV of its bottom at Γ too.", "Electrons, whose edge lies at the zone-boundary point k = (0, 0, 1.5): 0.11 mₑ in the ab plane and over 45000 along c, with a harmonic mean of 0.17. Their band comes within 0.02 eV of that edge at Γ, where the gap counts as direct. Their density-of-states mass, with all bands and valleys, is 0.50 mₑ. At the edge's own wavevector, the next band lies 1.18 eV higher. Among the states within 0.1 eV of the edge, that vertical distance falls to about 1.03 eV.", "Holes, whose edge lies at Γ: 0.48 mₑ in the ab plane and 150 along c, with a harmonic mean of 0.73. Their density-of-states mass, with all bands and valleys, is 1.93 mₑ. Two bands meet at the edge, to within 5 meV."]}, "run_times": {"this_property": ["r²SCAN+rVV10 single point with band energies, 2 runs (8 atoms, 64 k-points): 7 s (bands at 1 k-point) and 13 s (bands at 42 k-points) on 4 vCPUs (Intel Xeon).", "r²SCAN+rVV10 single point with band energies, 5 runs (8 atoms, 64 k-points): from 5 s (bands at 105 k-points) to 9 s (bands at 320 k-points) on 16 vCPUs (Intel Xeon), summing to 36 s.", "BoltzTraP2, band interpolation and Boltzmann transport (8 atoms, 3 bands, 343 irreducible k-points): 12 s on 4 vCPUs (AMD EPYC).", "Together these used 12 vCPU-minutes."]}}